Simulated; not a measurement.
{"formula": "RbKAgH3", "space_group": "P2_1/m", "property": "orbital make-up of the electronic states", "method": {"name": "r²SCAN, with Löwdin's projections of the states", "program": "our DFT code", "known_error": "In our tests on 61 crystals, our DFT code and VASP agreed within 0.05 eV on a centre and 1 point on a share nine times in ten, but another choice of orbitals often changes a share by 10 to 60% of itself, and typically moves a centre by 0.1 eV, or by 0.3 for an early metal's d and 0.7 for a metal's p."}, "notes": ["Our DFT code projects the states on free atoms' orbitals, made orthogonal by Löwdin's method, and our own script averages over energy, so counts and shares are approximate.", "A shell's centre is the mean energy of the middle 80% of its filled states, over all its element's atoms, and its marks are the means around their 10% and 90% points. Its count includes its share of the bonds, so a formally empty shell has one too.", "Energies are from the valence-band top, and states are counted down to −12 eV, or −17 for Rb 4p and K 3p. A shell may have gaps between its marks, so its centre is a mean and needn't be a level. Weight in a distant band can pull a mark far out, and the centre too.", "The shares of the highest filled and the lowest empty state are means over any states that are degenerate with them. Those within 0.3 eV can differ, since a flatter band nearby can outweigh that state.", "These states are calculated without spin–orbit coupling, which would split Rb 4p.", "The remaining notes are on the crystal's structure and ground state.", "The gap in r²SCAN is typically 20 to 30% too narrow, by our tests."], "caution": "Some of these results are doubtful; see the notes after them.", "structure": {"cell": {"a": 7.149, "b": 4.255, "c": 9.53, "beta": 105.66}, "sites": [["Rb", "2e", 0.0058, 0.25, 0.2915], ["K", "2e", 0.4645, 0.25, 0.6558], ["Ag", "2e", 0.3295, 0.25, 0.0162], ["H", "2e", 0.2512, 0.25, 0.8339], ["H", "2e", 0.3678, 0.25, 0.1983], ["H", "2e", 0.7557, 0.25, 0.5114]], "relaxed_in": "r²SCAN", "starting_structure": "a calculated one from the Alexandria database"}, "values": {"filled_shells": {"Rb 4p": {"electrons_per_atom": 6.0, "centre_eV": -10.37, "lower_mark_eV": -10.5, "upper_mark_eV": -10.3}, "K 3p": {"electrons_per_atom": 6.0, "centre_eV": -12.88, "lower_mark_eV": -13.0, "upper_mark_eV": -12.8}, "Ag 4d": {"electrons_per_atom": 9.8, "centre_eV": -2.75, "lower_mark_eV": -4.1, "upper_mark_eV": -1.9}, "H 1s": {"electrons_per_atom": 1.5, "centre_eV": -1.24, "lower_mark_eV": -4.6, "upper_mark_eV": -0.1}}, "shares_within_0.3_eV_of_the_valence_band_top_percent": {"H 1s": 75, "Ag 4d": 7, "the rest": 18}, "shares_within_0.3_eV_of_the_conduction_band_bottom_percent": {"H 1s": 3, "Ag 4d": 1, "the rest": 96}, "shares_of_the_highest_filled_state_percent": {"H 1s": 71, "Ag 4d": 10, "the rest": 19}, "shares_of_the_lowest_empty_state_percent": {"H 1s": 1, "the rest": 99}}, "ground_state": {"method": "r²SCAN", "program": "our DFT code", "energy_above_hull_meV_per_atom": 48, "magnetic_order": "none"}, "notes_on_the_results": {"notes": ["The highest energy at which Rb 4p holds most of the states is −10.22 eV, and the next band begins 5.10 eV above that. The highest energy at which K 3p holds most of the states is −12.72 eV, and the next band begins 2.15 eV above that.", "The rest of the states lies in shells that aren't named, such as most elements' outer s, or in no orbital, as between the atoms. At the conduction-band bottom it is so large that the named shells are a poor description. Most metals' empty p shells aren't projected on, so their neighbours' counts and shares take in part of that weight."]}, "run_times": {"this_property": ["Our DFT code, r²SCAN single point with density of states (12 atoms, 72 k-points, 624-point k-mesh for the density of states): 32 s on 16 vCPUs (Intel Xeon)."]}}